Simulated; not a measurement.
{"formula": "GaAlAs2", "space_group": "I-42d", "property": "barrier to an ion's migration", "of": {"ion": "Al", "charge": 3, "mechanism": "interstitial", "path": "the easiest"}, "method": {"name": "HSE06 in a supercell, on paths from nudged elastic bands in the learned potential PET-MAD", "program": "The DFT code, with UPET 0.3.1 and ASE 3.30 for the paths", "known_error": "In our tests on 21 barriers of charged defects in insulators, nearly all of them vacancies, HSE06 missed the measured one by 0.16 eV on average and was too low in 17, where r²SCAN missed by 0.13 eV; none of those had a charge of over 2, for which supercells err more."}, "notes": ["The barrier is the least energy, above the lowest form of one isolated interstitial, at which the hops that were found join into an endless path. The energy to make the interstitial, its binding to other defects, and zero-point motion are left out.", "The supercell has 64 atoms and repeats every 11.3 Å, with the crystal's lattice held. The interstitial is made by adding Al³⁺, against a uniform background charge, so no polaron goes with it. A real interstitial may take a lower charge than that. The lattice is r²SCAN's, and HSE06's own could give another barrier. The potential has no notion of charge, so its own energies may be those of another charge.", "The potential's own figures, the hops' lengths and the size corrections come from structures that the learned potential PET-MAD relaxed and DFT didn't. The potential was trained on r²SCAN, and has no notion of charge.", "Each energy has its own size correction, for the strain between the defect and its periodic copies, which the potential finds in a cell of 320 atoms.", "HSE06 samples the supercell's whole zone with one special k-point.", "The search follows a limited number of forms and hops, and can miss a lower path.", "Fixed settings of the search for hops, unless a run says otherwise: BFGS relaxes the defect's forms to 0.015 eV/Å or for 150 steps, whichever comes first. Each hop is first relaxed halfway along, in up to 5 of the roomiest ways past the atoms in between. Only hops that may bear on a barrier, and a few more, get a band, by one of those ways. Another way gets one only if its middle lies below that band's top, so a lower way can be missed. A band starts with 5 to 9 images between its ends, and has springs of 1 eV/Å² and the improved tangent. FIRE moves it to 0.3 eV/Å or for 25 steps, and then, with its top image climbing and looser limits for the others, to 0.04 eV/Å or for 80 steps. A band that passes a resting place is split there. A top image that hasn't settled is then moved on its own, by BFGS. A hop is given up if its ends relax to other places, if over 0.12 eV/Å is left on its top image, or if an atom jumps over 2.2 Å between images. In a larger cell BFGS relaxes each form and saddle to 0.01 eV/Å or for 110 steps, with a saddle kept from moving along its unstable mode, or along its band if none is found. It counts as lost there if its fastest atom's distance to one of its 4 nearest neighbours changes by over 0.3 Å. Any band still running 120 minutes into the search is stopped, and so is any relaxation at 180 minutes.", "Fixed settings of the denser bands in PET-MAD: up to 12 hops that still have no saddle, and may decide the easiest path or the barrier that was asked for, get such bands from two starts, and keep the lower. Those have 7 to 35 images between their ends, whatever number the run has set, and springs of 5 eV/Å². FIRE moves them whole for up to 250 steps, and only then do their top images climb, by BFGS. They are given up 220 minutes into the search, and in this potential the search's other two limits on time are 180 minutes longer than usual.", "Fixed settings of DFT's correction of a hop: it takes up to 10 quasi-Newton steps, which start from the potential's force constants and move no atom over 0.2 Å. They end once the next is predicted to change the energy by under 0.02 eV, or 0.06 after the last that is allowed, and that change is added. A saddle whose first forces reach 0.15 eV/Å (rms) is also tested by a step off it, if any step is left. HSE06 takes its own such steps after the semilocal functional's, from that one's geometry and force constants wherever it has settled the cell.", "The remaining notes are on the crystal's structure and ground state.", "The gap in r²SCAN is typically 20 to 30% too narrow, by our tests."], "caution": "Some of these results are doubtful; see the notes after them.", "values": {"barrier_eV": 1.01, "path_crosses_the_crystal": "along a, or along a like direction in a separate row", "hops_calculated_in_DFT": [{"between": "form A and form B", "length_Å": 2.37, "direction": "along ⟨221⟩", "saddle_above_the_lowest_form_eV": 1.01}, {"between": "form A and form B", "length_Å": 2.55, "direction": "along ⟨221⟩", "saddle_above_the_lowest_form_eV": 1.06}], "neighbours_of_the_moving_ion": {"at_the_limiting_saddle": "3 As at 2.45 Å, 2 Ga at 2.62 Å and 1 Al at 2.66 Å", "nearest_other_atom_there": "Al at 3.42 Å", "nearest_As_there_had_they_not_moved": "2.37 to 2.43 Å"}, "size_correction_in_the_barrier_eV": 0.01, "by_the_learned_potential_alone": {"barrier_eV": 0.89, "energies_along_the_limiting_hop_without_size_correction_eV": [0.0, 0.21, 0.68, 0.87, 0.69, 0.31, 0.19], "limiting_hop_bows_by_Å": 0.0}}, "structure": {"cell": {"a": 5.672, "c": 11.349}, "sites": [["Ga", "4a", 0, 0, 0], ["Al", "4b", 0, 0, 0.5], ["As", "8d", 0.2501, 0.25, 0.125]], "relaxed_in": "r²SCAN", "starting_structure": "a calculated one from the Alexandria database"}, "ground_state": {"method": "r²SCAN", "program": "dft", "energy_above_hull_meV_per_atom": 4, "magnetic_order": "none"}, "notes_on_the_results": {"notes": ["As the potential relaxes it, without DFT, the interstitial can rest in several forms. Form A is at (0.50, 0.00, 0.00), with 4 As at 2.49 Å, 3 Al at 2.94 Å and 3 Ga at 2.98 Å. Form B, which is 0.29 eV higher, is at (0.25, 0.27, 0.37), with 2 Ga at 2.61 Å, 2 Al at 2.65 Å and 6 As at 2.73 to 2.99 Å.", "For comparison, r²SCAN by the DFT code puts the limiting saddle 1.01 eV above the same form of the interstitial, with the same correction for the cell's size, where HSE06 has 1.01.", "On the interstitial and the saddle as r²SCAN had relaxed them, HSE06 found forces of 0.06 and 0.05 eV/Å (rms), for which the change from relaxing, under 0.02 eV, was only estimated.", "Of 4 candidate hops, the potential has a finished band for each. With no correction for the cell's size, it has the limiting hop's top at 0.87 eV. The lowest hops that this calculation left to the potential are one from form B to form B, in which 2 atoms move together, by 2.53 and 2.53 Å, with its top at 1.37 eV; another from form B to form B, in which 2 atoms move together, by 2.53 and 2.53 Å, at 1.38 eV.", "HSE06's barrier was sought only for the easiest path. In the semilocal functional, the easiest path takes 1.01 eV, and joining hops into one network in all three directions takes 1.04 eV, by a calculation that rests partly on structures which only the potential relaxed.", "In the supercell the potential has 0.87 eV for the saddle that limits its own easiest path, and on the same structures, with no atom moved, a second potential, PET-OMat, has 0.84 eV."]}, "run_times": {"this_property": ["HSE06 single point, 4 runs: from 12 s (8 atoms, 32 k-points) to 84 s (65 atoms, 1 k-point, charged cell) on 16 vCPUs (AMD EPYC), summing to 4.1 min.", "r²SCAN single point, 9 runs: from 6 s (8 atoms, 32 k-points) to 42 s (65 atoms, 1 k-point, charged cell) on 4 vCPUs (AMD EPYC), summing to 4.4 min.", "The learned potential PET-MAD, relaxations and nudged elastic bands for an interstitial's hops, then single points of the smaller cell in PET-OMat (65 atoms, at least 4 paths, minima and saddles relaxed again with 321 atoms): 1.9 min on 16 vCPUs (AMD EPYC).", "The learned potential PET-MAD, finite-difference Hessian to precondition DFT's steps, 3 runs (65 atoms): 39 to 49 s each on 4 vCPUs (Intel Xeon), summing to 2.3 min.", "r²SCAN single point, 2 runs (65 atoms, 1 k-point, charged cell): 48 to 50 s each on 4 vCPUs (AMD EPYC).", "Together these used 2.2 vCPU-hours."]}}